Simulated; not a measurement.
{"formula": "Li2ZnW2O8", "space_group": "P-1", "property": "electric field gradients and quadrupole couplings", "method": {"name": "r²SCAN", "program": "dft", "known_error": "In our tests on 74 crystals, 83 quadrupole couplings of various elements lay typically 10% from the measured ones, and within 25% four times in five, though small ones can be far off."}, "notes": ["The gradients are for atoms at rest. Vzz is the tensor's principal value of largest size. A coupling is the size of eQVzz/h, for the isotope's tabulated quadrupole moment Q (Stone, IAEA, INDC(NDS)-0833, 2021). A site's number counts its element's sites in the structure's order.", "Spin–orbit coupling is left out, which can move the gradients at and beside W. In our tests it moved some heavy elements' by next to nothing, and Bi's in Bi₂Se₃ by over half.", "We haven't compared a gradient at W with measurement, so the known error doesn't cover it.", "The remaining notes are on the crystal's structure and ground state.", "In a wide-gap oxide of Ti, V, Nb, Ta, Mo or W, the gap in r²SCAN is typically 0 to 15% below the measured edge of absorption, by our tests."], "caution": "Some of these results are doubtful; see the notes after them.", "structure": {"cell": {"a": 4.915, "b": 5.641, "c": 5.871, "alpha": 108.65, "beta": 91.88, "gamma": 115.9}, "sites": [["Li", "2i", 0.4742, 0.9327, 0.2538], ["Zn", "1a", 0, 0, 0], ["W", "2i", 0.2356, 0.4639, 0.6654], ["O", "2i", 0.0144, 0.7498, 0.19], ["O", "2i", 0.0529, 0.7216, 0.6648], ["O", "2i", 0.4541, 0.2764, 0.5449], ["O", "2i", 0.4666, 0.2398, 0.0795]], "relaxed_in": "r²SCAN", "starting_structure": "a calculated one from the Open Quantum Materials Database"}, "values": {"sites": {"Li": {"Vzz_1e21_V_per_m2": 0.045, "asymmetry": 0.94, "isotope": "7Li", "quadrupole_coupling_size_MHz": 0.044, "highest_NQR_line_MHz": 0.025}, "Zn": {"Vzz_1e21_V_per_m2": -3.5, "asymmetry": 0.68, "Vzz_axis": "towards a neighbouring O", "isotope": "67Zn", "quadrupole_coupling_size_MHz": 10.3, "highest_NQR_line_MHz": 2.88}, "W": {"Vzz_1e21_V_per_m2": 25.3, "asymmetry": 0.49}, "O1": {"Vzz_1e21_V_per_m2": 2.5, "asymmetry": 0.57, "isotope": "17O", "quadrupole_coupling_size_MHz": 1.55, "highest_NQR_line_MHz": 0.44}, "O2": {"Vzz_1e21_V_per_m2": -4.15, "asymmetry": 0.27, "isotope": "17O", "quadrupole_coupling_size_MHz": 2.57, "highest_NQR_line_MHz": 0.76}, "O3": {"Vzz_1e21_V_per_m2": -1.9, "asymmetry": 0.64, "isotope": "17O", "quadrupole_coupling_size_MHz": 1.17, "highest_NQR_line_MHz": 0.329}, "O4": {"Vzz_1e21_V_per_m2": 3.66, "asymmetry": 0.5, "isotope": "17O", "quadrupole_coupling_size_MHz": 2.26, "highest_NQR_line_MHz": 0.65}}}, "ground_state": {"method": "r²SCAN", "program": "dft", "energy_above_hull_meV_per_atom": 0, "magnetic_order": "none"}, "notes_on_the_results": {"notes": ["Where the asymmetry is near 1, Vzz's sign and axis say little."]}, "run_times": {"this_property": ["r²SCAN single point with electric field gradients (13 atoms, 336 k-points): 8 s on 16 vCPUs (Intel Xeon)."]}}